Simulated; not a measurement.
{"formula": "Cu2InAlSe4", "space_group": "I-42m", "property": "point defect", "of": {"defect": "Al on In's site"}, "method": {"name": "DD-RSH-CAM supercell at one k-point, with the atoms held where r²SCAN left them after a search in PBEsol, and corrected for its size", "program": "VASP 6.6.1, with our DFT code for the band gap and the permittivities, and pydefect 0.10.1 for the correction"}, "notes": ["Those differ slightly, which adds to the error of any difference between the runs, and can by itself fail a check.", "Charges from +2 to −2 were calculated, in a supercell of 48 atoms whose images lie 10.6 Å apart. There, at one mean-value k-point, away from Γ, VASP relaxed 15 defect structures with PBEsol, and then, with r²SCAN, the best at each charge that the defect held. A relaxation stops, often at its first step in the second functional, once it is predicted to gain under 4 meV more in the first or 8 meV in the second, and that gain is counted. One that runs out of steps may have up to 50 meV left. The size correction (after Kumagai and Oba) uses a static permittivity of 9.9 to 10.8 by axis, from our DFT code's perturbation theory with r²SCAN. That functional gives this crystal a direct gap of only 0.43 eV, so the permittivity is a rough one, from a coarse k-mesh that avoids the points of high symmetry.", "An electron that might trap itself beside it wasn't sought. Only the nearest neighbours are listed, so longer bonds may be left out.", "The remaining notes are on the crystal's structure and ground state.", "r²SCAN puts Cu's and Ag's filled d levels too high, so such a compound's gap is typically 0.6 to 1.1 eV too narrow, and can close."], "caution": "Some of these results are doubtful; see the notes after them.", "values": {"host_band_gap_eV": 1.69, "stable_charges": [0], "transition_levels": []}, "structure": {"cell": {"a": 5.694, "c": 11.354}, "sites": [["Cu", "4d", 0, 0.5, 0.25], ["In", "2a", 0, 0, 0], ["Al", "2b", 0, 0, 0.5], ["Se", "8i", 0.2341, 0.2341, 0.3673]], "relaxed_in": "r²SCAN", "starting_structure": "a calculated one from the Alexandria database"}, "ground_state": {"method": "r²SCAN", "program": "our DFT code", "energy_above_hull_meV_per_atom": 5, "magnetic_order": "none"}, "notes_on_the_results": {"notes": ["VASP then ran DD-RSH-CAM on one of the defect's structures and on the perfect cell, with the atoms held. Those are the states that were stable in r²SCAN or might become so, and the hybrid hasn't tested any other charge. The valence-band top is the perfect cell's highest level, moved by r²SCAN's step from its k-point to the true top, and the gap of 1.7 eV is DD-RSH-CAM's by our DFT code. DD-RSH-CAM's share of exact exchange falls from 100% at short range to 11% at long range, which is the inverse of the crystal's electronic permittivity, and is half way between at 0.4 Å. In our tests DD-RSH-CAM gives Cu₂O its measured gap, but makes those of CuCl, CuBr and CuI 0.5 to 0.8 eV too wide.", "The defect is neutral at every Fermi level, with no level found in the gap. No positive state was found to be stable in the gap. No negative state was found to be stable in the gap.", "Counting from the valence-band top, the study from r²SCAN's energies, in HSE06's gap of 1.2 eV, has no level in the gap.", "At a charge of 0, it has 4 Se at 2.43 Å, where In had 4 Se at 2.62 Å.", "Another form of this crystal is 1 meV per atom lower, so this one may be unstable to a distortion that this supercell can't hold."], "on_the_method": {"known_error": "This sort of defect wasn't checked systematically, but donors' levels deeper than 0.1 eV were 0.4 eV from measured ones on average, and anion vacancies' 0.2 eV."}}, "run_times": {"this_property": ["Our DFT code, r²SCAN DFPT permittivity and Born charges with their ground state (8 atoms, 200 k-points, further k-points of its own for the field's response): 39 s on 16 vCPUs (AMD EPYC).", "Our DFT code, RPA@r²SCAN dielectric matrix at one q-point with its ground state (8 atoms, 4 k-points, 768 empty bands, 150 eV screening cutoff): 19 s on 16 vCPUs (Intel Xeon).", "Our DFT code, DD-RSH-CAM single point (8 atoms, 75 k-points): 1.9 min on 16 vCPUs (Intel Xeon).", "Our DFT code, DD-RSH-CAM's screened stand-in single point with band energies (8 atoms, 75 k-points, bands at 1 k-point): 47 s on 16 vCPUs (Intel Xeon).", "Our DFT code, r²SCAN single point (8 atoms, 75 k-points): 9 s on 4 vCPUs (Intel Xeon).", "Our DFT code, HSE06 single point with band energies (8 atoms, 75 k-points, bands at 1 k-point): 45 s on 16 vCPUs (Intel Xeon).", "Our DFT code, r²SCAN single point with band energies (8 atoms, 5×5×5 k-mesh, bands at 4 k-points): 9 s on 4 vCPUs (Intel Xeon).", "Our DFT code, r²SCAN DFPT permittivity and Born charges with their ground state (8 atoms, 75 k-points): 17 min on 4 vCPUs (Intel Xeon).", "Our DFT code, r²SCAN DFPT Γ-point phonons with their ground state (8 atoms, 75 k-points): 16 min on 16 vCPUs (Intel Xeon).", "pydefect, finite-size charge corrections, 12 runs: 2 to 3 s each on 4 vCPUs (Intel Xeon), summing to 28 s.", "Its runs, timed or not, include those on the perfect crystal, and the semilocal search for the defect's structures."]}}